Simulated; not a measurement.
{"fragment": "BHOH", "formula": "BH2O", "face": "Mo(111)", "about": "Part of a network of reactions for the thermal atomic layer deposition of Mo on itself. The slab was cut from the crystal at rev-vdW-DF2's lattice (a = 3.149 Å), and is 9.7 Å thick, with its lowest 50% of atoms held. In rev-vdW-DF2 its surface energy is 8% above that of the lowest face that was tried, (110). In rev-vdW-DF2's tests of this slab with Cl, CO and an adatom, a finer k-mesh than the energies' moved an energy of adsorption by up to 0.03 eV (1.5%), a wider cell (where the site was the same) by 0.010 eV (0.6%), and more held layers by 0.06 eV (3.7%), where the percentages are of those energies' mean size.", "method": "Plane-wave PAW DFT. rev-vdW-DF2 made the structures and vibrations, from starts that learned potentials proposed, and r²SCAN+rVV10, optB88-vdW and RPBE are single points on those structures. optB88-vdW is close kin to rev-vdW-DF2, so their agreement shows little, and RPBE has no dispersion, so it binds large fragments too weakly. A star marks what is adsorbed. Each fragment is alone in its cell on a clean face, where a film that grows is crowded and rough. Energies are electronic, with no zero-point energy unless they say so. The slab is Mo84, with its lowest 42 atoms held, in a cell of 1.20 nm² by 25 Å, with a dipole correction. Its k-mesh is 2×2 shifted for structures and 3×3 shifted for energies, which are extrapolated from a Gaussian smearing of 0.2 eV. Each energy had a search for lower electronic states. rev-vdW-DF2's also tested for a magnet, and the other methods have spin only where it found one. Free molecules and solids were relaxed in rev-vdW-DF2 too, in cells and meshes of their own, and each method has one cutoff for them and the slab. Atoms count as bonded within 1.22 times the sum of their covalent radii plus 0.1 Å, and hollows of different stacking aren't told apart. Wavenumbers are with the slab held still, so by the reduced mass the stretch of a bond to one of its atoms is too low, by up to about half where that atom is much the lighter.", "search": "The learned potential PET-MAD relaxed 40 starts, which were made by docking it at random sites. It then tried 16 changes to the lowest. Another learned potential relaxed 96 more starts. DFT relaxed 5 of the proposed structures.", "known_errors": ["Against 9 binding energies of H, O and small molecules on Ru, Rh and Ir, derived from measurements, the mean absolute error was 0.33 eV (29% of the mean size) in rev-vdW-DF2, 0.49 (43%) in r²SCAN+rVV10, 0.33 (29%) in optB88-vdW and 0.29 (25%) in RPBE. In rev-vdW-DF2, all of them were too strong. RPBE's error is mostly that of NH₃ and two alkanes, which it binds too weakly or not at all. In rev-vdW-DF2, 7 differences between them of over 0.2 eV (0.61 on average) were 25% off, and 100% had the right sign. So rev-vdW-DF2 missed our pass mark (0.2 eV and 25%, with differences under 50% off and 85% right in sign). Trends between faces are barely tested. No measured case had a halogen, a precursor or a large ligand, or was on Mo or a compound.", "A random 75 early fragments were searched again, about three times as hard and from another seed. In rev-vdW-DF2 that found a state over 0.1 eV lower (3% of a mean formation energy) in 6 of them, by at most 0.8 eV. The larger ones among them had had about 50 to 65 starts on PET-MAD, where later ones have 112."], "first_starts_that_became_something_else_on_PET-MAD": {"BOH* + H*": 1}, "formation_energy_eV": {"reaction": "BH3(g) + H2O(g) → BHOH* + 1.5 H2(g)", "rev-vdW-DF2": -2.99, "r²SCAN+rVV10": -3.22, "optB88-vdW": -2.85, "RPBE": -2.26, "range": "0.96 eV, 34% of their mean size (0.37 eV without RPBE)", "signs": "agree"}, "in_rev-vdW-DF2": {"bonded": "B to 4 Mo; H to 1 Mo; O to 1 Mo", "bonds_to_the_slab_Å": {"B1–Mo(s)": [2.27, 2.32, 2.63, 2.64], "H2–Mo(s)": [1.88], "O3–Mo(s)": [2.3]}, "own_bonds_Å": {"B1–H2": 1.32, "B1–O3": 1.48, "O3–H4": 0.98}, "bader_charge_e": -0.74, "bader_charges_e": {"B1": 0.62, "H2": -0.56, "O3": -1.35, "H4": 0.56}, "work_function_eV": {"clean": 4.27, "with_it": 3.96}, "d_band_centre_of_the_bonded_atoms_when_clean_eV": -0.17, "largest_move_of_a_slab_atom_Å": 0.06, "wavenumbers_cm-1": "113 198 242 291 422 459 557 895 991 1520 1702 3551", "poses_and_their_eV_above_it_on_the_structures_mesh": [["B to 4 Mo; H to 1 Mo; O to 1 Mo", 0.0], ["B to 4 Mo; H to 1 Mo; O to 1 Mo", 0.07], ["B to 4 Mo; H to 1 Mo; O to 1 Mo", 0.08]], "structure_Å": "B1 0.00 0.00 0.74; H2 -0.61 0.87 1.51; O3 0.76 -0.84 1.68; H4 0.93 -0.40 2.54; Mo(s) -0.12 -0.45 -1.48; Mo(s) 1.59 1.51 -0.71; Mo(s) -0.96 1.99 0.04; Mo(s) 2.37 -0.94 0.05"}, "run_times": ["a search for a fragment's poses with the learned potential PET-MAD (88 atoms): 167 s on 16 vCPUs (Intel Xeon).", "relaxations with a learned potential, and not DFT (88 atoms): 15 s on one shared H100.", "rev-vdW-DF2 relaxation of a slab, 6 runs (84 to 88 atoms): 71 to 551 s each on 16 vCPUs (AMD EPYC, Intel Xeon).", "rev-vdW-DF2 single point on a slab, with a search for lower electronic states, 3 runs (84 to 88 atoms): 55 to 929 s each on 16 vCPUs (AMD EPYC, Intel Xeon).", "r²SCAN+rVV10 single point on a slab, with a search for lower electronic states, 2 runs (84 to 88 atoms): 183 to 545 s each on 16 vCPUs (AMD EPYC, Intel Xeon).", "optB88-vdW single point on a slab, with a search for lower electronic states, 2 runs (84 to 88 atoms): 81 to 340 s each on 16 vCPUs (Intel Xeon).", "RPBE single point on a slab, with a search for lower electronic states, 2 runs (84 to 88 atoms): 82 to 168 s each on 16 vCPUs (AMD EPYC, Intel Xeon).", "rev-vdW-DF2 force constants of an adsorbate by finite differences in the DFT code (88 atoms): 740 s on 16 vCPUs (Intel Xeon)."]}